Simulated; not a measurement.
{"step": "SiHCl* → SiH* + Cl*", "face": "Ir(111)", "about": "Part of a network of reactions for the thermal atomic layer deposition of Ir on itself. The slab was cut from the crystal at rev-vdW-DF2's lattice (a = 3.859 Å), and is 11.1 Å thick, with its lowest 67% of atoms held. In rev-vdW-DF2's tests of this slab with Cl, CO and an adatom, a finer k-mesh than the energies' moved an energy of adsorption by up to 0.02 eV (1.0%), a wider cell (where the site was the same) by 0.05 eV (2.3%), and more held layers by 0.06 eV (2.9%), where the percentages are of those energies' mean size.", "method": "Plane-wave PAW DFT in our DFT code. rev-vdW-DF2 made the structures and vibrations, from starts that learned potentials proposed, and r²SCAN+rVV10, optB88-vdW and RPBE are single points on those structures. optB88-vdW is close kin to rev-vdW-DF2, so their agreement shows little, and RPBE has no dispersion, so it binds large fragments too weakly. A star marks what is adsorbed. Each fragment is alone in its cell on a clean face, where a film that grows is crowded and rough. Energies are electronic, with no zero-point energy unless they say so. The slab is Ir96, with its lowest 64 atoms held, in a cell of 1.03 nm² by 27.5 Å, with a dipole correction. Its k-mesh is 2×2 shifted for structures and 3×3 shifted for energies, which are extrapolated from a Gaussian smearing of 0.2 eV. Each energy had a search for lower electronic states. rev-vdW-DF2's also tested for a magnet, and the other methods have spin only where it found one. Wavenumbers are with the slab held still, so by the reduced mass the stretch of a bond to one of its atoms is too low, by up to about half where that atom is much the lighter. Reactants and products are each at their lowest found, and apart, from runs that aren't among those timed here. Atoms count as bonded within 1.22 times the sum of their covalent radii plus 0.1 Å, and hollows of different stacking aren't told apart.", "search": "The learned potential PET-MAD began 18 scans and 40 guesses with the bonds half made, and refined the lowest, which it also tried at 24 other places. Another learned potential climbed from 32 copies of the lowest tops. DFT tried 2 of the lowest paths, and a lower one may exist. Moves between sites and conformers are taken to be faster than the step. One calculator jumped between all these structures, which is the likely cause of any warning on its trajectory's energy.", "known_errors": ["Against 15 barriers of small molecules on Ru, Rh, Ir and NiAl, derived from measurements (three are those of functionals that match molecular beams, one of them RPBE), the mean absolute error was 0.41 eV (46% of the mean size) in rev-vdW-DF2, 0.50 (55%) in r²SCAN+rVV10, 0.35 (39%) in optB88-vdW and 0.16 (18%) in RPBE. On average rev-vdW-DF2 put the 7 from the gas 0.56 eV (77%) too low, the 5 splittings on the surface 0.29 eV (31%) too low and the 3 recombinations 0.28 eV (22%) too high. In rev-vdW-DF2, 29 differences between them of over 0.2 eV (0.87 on average) were 58% off, and 86% had the right sign. So rev-vdW-DF2 missed our pass mark (0.2 eV and 25%, with differences under 50% off and 85% right in sign). RPBE met it. Trends between faces are barely tested. No measured case had a halogen, a precursor or a large ligand, or was on Mo or a silicide.", "A random 162 steps were searched again on PET-MAD alone, about three times as hard and from another seed. In rev-vdW-DF2 its top was over 0.1 eV lower (about 14% of a typical barrier) in 24, and that much higher in 11. Only 10 of the lower ones were converged saddles that lead to the products, and those were at most 0.5 eV lower.", "As a test of the program alone, VASP made r²SCAN+rVV10 single points on the same structures for 1099 steps of smaller fragments without spin. Its barriers differed from our DFT code's by a mean 0.004 eV (0.6% of their mean size), and by at most 0.03."], "outcome": "The top is a saddle that was converged on DFT's forces, with a negative curvature along its mode. DFT relaxations from its two sides gave the structures before and after it. Those could stop at 0.05 eV/Å, so either may be a shelf and no true minimum.", "top_above_the_reactants_eV": {"rev-vdW-DF2": 0.15, "r²SCAN+rVV10": 0.17, "optB88-vdW": 0.16, "RPBE": 0.19, "range": "0.04 eV, 24% of their mean size (0.02 eV without RPBE)"}, "reaction_energy_eV": {"rev-vdW-DF2": -0.22, "r²SCAN+rVV10": -0.33, "optB88-vdW": -0.15, "RPBE": -0.06, "range": "0.27 eV, 142% of their mean size (0.18 eV without RPBE)", "signs": "agree"}, "rates": {"about": "By transition-state theory, at kT/h over the highest in free energy of the top and the two sides, with no tunnelling, diffusion or count of equivalent paths. Where two fragments meet, a constant is per site, and is to be multiplied by both coverages. The adsorbate's atoms vibrate harmonically on a rigid slab, with imaginary modes and those under 50 cm⁻¹ raised to that, which understates the entropy of what is loosely bound.", "°C": [200, 300, 400], "forward": {"rev-vdW-DF2_zero_point_change_to_the_top_eV": -0.02, "rev-vdW-DF2_prefactor_over_the_top_at_300_°C_per_s": "5.0e+12", "log10_rate_constant_per_s": {"rev-vdW-DF2": [11.3, 11.6, 11.7], "r²SCAN+rVV10": [11.1, 11.4, 11.6], "optB88-vdW": [11.2, 11.5, 11.7], "RPBE": [10.8, 11.2, 11.4], "range": [0.5, 0.4, 0.3], "range_without_RPBE": [0.2, 0.2, 0.1]}}, "backward": {"rev-vdW-DF2_zero_point_change_to_the_top_eV": -0.01, "rev-vdW-DF2_prefactor_over_the_top_at_300_°C_per_s": "7.6e+12", "log10_rate_constant_per_s": {"rev-vdW-DF2": [9.0, 9.7, 10.2], "r²SCAN+rVV10": [7.6, 8.6, 9.2], "optB88-vdW": [9.7, 10.3, 10.7], "RPBE": [10.3, 10.8, 11.1], "range": [2.7, 2.2, 1.9], "range_without_RPBE": [2.1, 1.7, 1.5]}}}, "in_rev-vdW-DF2": {"apart": {"SiHCl*": "Si to 3 Ir; Cl to 1 Ir", "Cl*": "Cl to 3 Ir", "SiH*": "Si to 3 Ir"}, "along_the_path": {"before": {"eV_against_the_top_on_the_structures_mesh": -0.13, "parting_Si1–Cl3_Å": 2.2, "bonded": "Si to 3 Ir; Cl to 1 Ir"}, "top": {"eV_against_the_top_on_the_structures_mesh": 0.0, "parting_Si1–Cl3_Å": 2.6, "bonded": "Si to 3 Ir; Cl to 1 Ir"}, "after": {"eV_against_the_top_on_the_structures_mesh": -0.09, "parting_Si1–Cl3_Å": 3.55, "bonded": "Si to 3 Ir; Cl to 1 Ir"}}, "at_the_top": {"bonds_to_the_slab_Å": {"Si1–Ir(s)": [2.32, 2.32, 2.55], "Cl3–Ir(s)": [2.41]}, "own_bonds_Å": {"Si1–H2": 1.49, "Si1–Cl3": 2.6}, "bader_charge_e": 0.76, "bader_charges_e": {"Si1": 1.79, "H2": -0.59, "Cl3": -0.45}, "work_function_eV": {"clean": 5.75, "with_it": 5.58}, "d_band_centre_of_the_bonded_atoms_when_clean_eV": -2.13, "largest_move_of_a_slab_atom_Å": 0.1, "wavenumbers_cm-1": "115i 80 96 245 248 396 491 595 2145", "structure_Å": "Si1 0.00 0.00 1.79; H2 0.00 0.38 3.23; Cl3 0.00 -2.51 2.47; Ir(s) -1.45 -0.50 0.04; Ir(s) 1.45 -0.51 0.04; Ir(s) -0.01 1.90 0.08; Ir(s) 0.00 -2.87 0.08"}}, "run_times": ["a search for a fragment's poses with the learned potential PET-MAD (99 atoms): 181 s on 16 vCPUs (AMD EPYC).", "a search for a step's saddles with the learned potential PET-MAD (99 atoms): 443 s on 16 vCPUs (AMD EPYC).", "rev-vdW-DF2 search for a saddle and its ends in our DFT code, with the learned potential PET-MAD choosing the steps (99 atoms): 1,329 s on 16 vCPUs (Intel Xeon).", "rev-vdW-DF2 relaxation of a slab in our DFT code (96 atoms): 58 s on 16 vCPUs (AMD EPYC).", "rev-vdW-DF2 single point on a slab in our DFT code, with a search for lower electronic states, 3 runs (96 to 99 atoms): 30 to 673 s each on 16 vCPUs (AMD EPYC, Intel Xeon).", "r²SCAN+rVV10 single point on a slab in our DFT code, with a search for lower electronic states, 2 runs (96 to 99 atoms): 206 to 244 s each on 16 vCPUs (AMD EPYC).", "optB88-vdW single point on a slab in our DFT code, with a search for lower electronic states, 2 runs (96 to 99 atoms): 52 to 80 s each on 16 vCPUs (AMD EPYC).", "RPBE single point on a slab in our DFT code, with a search for lower electronic states, 2 runs (96 to 99 atoms): 39 to 60 s each on 16 vCPUs (AMD EPYC).", "searches for saddles and their ends with a learned potential, and not DFT (99 atoms): 12 s on one shared H100.", "rev-vdW-DF2 force constants of an adsorbate by finite differences in our DFT code (99 atoms): 387 s on 16 vCPUs (AMD EPYC)."]}